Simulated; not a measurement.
{"formula": "CsGa3", "space_group": "I-4m2", "property": "electronic permittivity and Born charges", "method": {"name": "HSE06 perturbation theory, with the ions held, on the structure from r²SCAN", "program": "dft", "known_error": "In our tests of HSE06 on 19 crystals without moments, the electronic permittivity was typically 2% from the measured one, and at worst 35% too low."}, "notes": ["The structure's stability wasn't tested in HSE06."], "caution": "Some of these results are doubtful; see the notes after them.", "structure": {"cell": {"a": 6.396, "c": 15.265}, "sites": [["Cs", "2a", 0, 0, 0], ["Cs", "4f", 0, 0.5, 0.1274], ["Ga", "2b", 0, 0, 0.5], ["Ga", "8i", 0.2091, 0, 0.2253], ["Ga", "8i", 0.3077, 0, 0.389]], "relaxed_in": "r²SCAN", "starting_structure": "a calculated one from the Materials Project"}, "values": {"electronic_permittivity": null, "refractive_index": null, "principal_refractive_indices": null, "birefringence": null, "reflectance_below_the_gap": null, "electronic_polarisability_Å3_per_formula_unit": null, "electronic_permittivity_tensor": null, "born_charges_e": null}, "ground_state": {"method": "r²SCAN", "program": "dft", "energy_above_hull_meV_per_atom": 0, "magnetic_order": "none"}, "notes_on_the_results": {"notes": ["The numbers that follow are only as calculated, and are too unsure to count as results. The response to a field didn't converge with the k-points of our usual mesh, and no finer one was run.", "Electronic permittivity ε∞, with the ions held: 22.94 in the plane of a and b and 17.92 along c, with a mean of 21.26. Well below the gap and above the vibrations, the mean gives a refractive index of 4.611, and the birefringence is 0.555, with the lower index for a field along c.", "Born charges in e, as means over directions: Cs1 +0.95, Cs2 +1.32 (principal values +1.07, +1.36 and +1.52), Ga1 +0.62 (principal values +0.48, +0.48 and +0.91), Ga2 +0.10 (principal values −0.74, −0.27 and +1.32), Ga3 −1.16 (principal values −2.08, −2.04 and +0.65).", "Where the gap without exact exchange is narrow or closed, as it is here, HSE06's electronic permittivity can be far off.", "The remaining notes are on the crystal's structure and ground state.", "In r²SCAN, a gap as narrow as this crystal's is often half the real one, or less."]}, "run_times": {"this_property": ["HSE06 single point (12 atoms, 32 k-points): 19 s on 16 vCPUs (AMD EPYC).", "HSE06 DFPT permittivity and Born charges with their ground state (12 atoms, 32 k-points): 9.5 min on 32 vCPUs (AMD EPYC).", "Together these used 5.2 vCPU-hours."]}}